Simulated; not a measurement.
{"formula": "BaAu2O4", "space_group": "I4_1/a", "property": "surface energy and band edges", "of": {"face": "(1 0 1)", "terminations": ["O, with O at 0.13 Å and Ba at 0.30 Å beneath it as cut", "O, with O at 0.90 Å and 3 Au at 1.02 Å beneath it as cut"]}, "method": {"name": "r²SCAN on a slab", "program": "dft"}, "notes": ["The cut breaks 10.2 Ba–O (2.76 to 2.77 Å) and 5.1 Au–O (2.01 Å) bonds per nm², for the two new faces together.", "The slab's two sides differ, so its energy and stress are their means, and any pair of numbers is in the order of the terminations.", "The slab is bare and stoichiometric. A learned potential (PET-OMat) chose its cut.", "The values leave out spin–orbit coupling.", "The remaining notes are on the crystal's structure and ground state.", "In our tests on compounds of Rh, Ir, Pd, Pt or Au with oxygen or a halogen, the gap in r²SCAN was typically 30 to 50% narrower than HSE06's, which may itself be too wide."], "caution": "Some of these results are doubtful; see the notes after them.", "structure": {"origin_choice": 2, "cell": {"a": 6.472, "c": 10.27}, "sites": [["Ba", "4a", 0, 0.25, 0.125], ["Au", "8d", 0, 0, 0.5], ["O", "16f", 0.1491, 0.0153, 0.3291]], "relaxed_in": "r²SCAN", "starting_structure": "a measured one from the Crystallography Open Database", "slab": {"atoms": 42, "thickness_A": 16.4, "surface_cell": {"a": 6.47, "b": 6.88, "gamma": 118.1}}}, "values": {"mean_surface_energy_J_per_m2": null, "ionisation_energy_eV": null, "electron_affinity_eV": null}, "ground_state": {"method": "r²SCAN", "program": "dft", "energy_above_hull_meV_per_atom": 0, "magnetic_order": "none"}, "notes_on_the_results": {"notes": ["As cut, the slab has an electric field inside, from a polar cut or from charge that passes between its sides, and it wasn't relaxed. Another termination of this face needn't have one. Such a field tilts a slab's levels, and makes its energy depend on its thickness. So its figures are unreliable, and none is given as a value."], "on_the_method": {"known_error": "None applies, since it gives no value."}}, "run_times": {"this_property": ["The learned potential PET-OMat, first guess at the structure, which DFT may not use (14 atoms): 8 s on 4 vCPUs (Intel Xeon).", "The learned potential PET-OMat, screening and relaxations of candidate slabs, 3 runs (at most 128 atoms): from 83 s (1 face) to 6.6 min (12 faces) on 16 vCPUs (Intel Xeon), summing to 11 min.", "r²SCAN relaxation in a fixed cell, 10 runs (cell with vacuum): from 62 s (56 atoms, 6 k-points, 11 steps) to 9.3 min (112 atoms, 18 k-points, 7 steps) on 16 vCPUs (AMD EPYC), summing to 34 min.", "r²SCAN single point, 24 runs: from 10 s (28 atoms, 30 k-points) to 10 min (112 atoms, 45 k-points, cell with vacuum) on 16 vCPUs (AMD EPYC), summing to 55 min.", "r²SCAN single point (14 atoms, 60 k-points): 14 s on 4 vCPUs (AMD EPYC).", "r²SCAN single point with band energies, 3 runs (bands at 17 k-points, cell with vacuum): from 96 s (84 atoms, 6 k-points) to 7.6 min (140 atoms, 32 k-points) on 16 vCPUs (AMD EPYC), summing to 13 min.", "r²SCAN single point with band energies, 2 runs (14 atoms, bands at 1 k-point): 7 s (32 k-points) and 9 s (4×4×4 k-mesh) on 4 vCPUs (AMD EPYC).", "HSE06 single point with band energies (14 atoms, 4×4×4 k-mesh, bands at 2 k-points): 23 s on 16 vCPUs (AMD EPYC).", "HSE06 single point, 2 runs (84 atoms, 6 k-points, cell with vacuum): 1.8 to 4.7 h each on 32 vCPUs (AMD EPYC).", "HSE06 single point, unfinished (56 atoms, 4 k-points, cell with vacuum): 5.0 h on 16 vCPUs (AMD EPYC).", "HSE06 single point, unfinished (84 atoms, 8 k-points, cell with vacuum): 5.0 h on 32 vCPUs (AMD EPYC).", "Together these used 478 vCPU-hours.", "These runs were for 6 cuts of its faces together."]}}